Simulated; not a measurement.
{"formula": "Bi2MgZrO6", "space_group": "R3", "property": "spin–orbit splittings at the band edges", "method": {"name": "r²SCAN with spin–orbit coupling", "program": "dft", "known_error": "In our tests on 11 semiconductors with no atom heavier than tellurium, r²SCAN's split-off energies were typically 5% under the measured ones (in Carrier and Wei, arXiv:cond-mat/0403409), while its gaps are usually too narrow, and its spin splittings have had only one test against measurement (Sakano et al., arXiv:1205.3005)."}, "notes": ["The bands, and so the gap, were made self-consistent with spin–orbit coupling, with no atom moved.", "Coordinates of k are in the reciprocal axes of the conventional cell.", "The remaining notes are on the crystal's structure and ground state.", "With spin–orbit coupling a gap in r²SCAN is usually too narrow, so it needn't be nearer the real one than the gap without."], "values": {"r²SCAN_gap_without_the_coupling_eV": 3.55, "r²SCAN_gap_with_the_coupling_eV": 3.09, "valence_top_at": "near k = (0.35, −0.19, 0.48)", "conduction_bottom_at": "near k = (0.12, 0.42, 1.04)", "valence_spin_splitting_meV": 17, "conduction_spin_splitting_meV": 260, "conduction_spin_splitting_coefficient_α_eV_Å": 1.0}, "structure": {"cell": {"a": 5.743, "c": 14.382}, "sites": [["Bi", "3a", 0, 0, 0], ["Bi", "3a", 0, 0, 0.4965], ["Mg", "3a", 0, 0, 0.7131], ["Zr", "3a", 0, 0, 0.2148], ["O", "9b", 0.097, 0.3609, 0.7764], ["O", "9b", 0.1042, 0.7475, 0.277]], "relaxed_in": "r²SCAN", "starting_structure": "a calculated one from the Alexandria database"}, "ground_state": {"method": "r²SCAN", "program": "dft", "energy_above_hull_meV_per_atom": 48, "magnetic_order": "none"}, "notes_on_the_results": {"notes": ["Without the coupling, neither edge is a threefold level that lies clear of the other bands, so no split-off energy is given.", "Spins at the valence edge: the band's two branches lie 17 meV apart. The edge is a valley away from the k-points at which time reversal makes them meet, so it has no linear coefficient.", "Spins at the conduction edge: the band's two branches lie 259 meV apart. The edge lies 0.134 Å⁻¹ from the zone-boundary point k = (0, 0.5, 1), where time reversal makes them meet, and 67 meV lower than the band there. Near that point they part by 2αk, with a linear coefficient α of 1.00 eV Å roughly along [3 −1 0], 0.18 roughly along [2 3 1], and next to nothing at right angles to both. The spins keep mostly to one axis, roughly along [1 2 −3]. Their component along it makes up 97% of their squared length, with each direction of k weighted by its splitting squared. The points that are equivalent to it, or nearly, have other axes, and over them all the share is 92%. Rashba's pattern makes up 56% of the spins' squared length, with the same weights.", "The remaining notes are on the crystal's structure and ground state.", "Without spin–orbit coupling, a wide gap in r²SCAN of an oxide of Bi is typically within about 10% of the measured edge of absorption."]}, "run_times": {"this_property": ["r²SCAN+SOC single point with band energies (10 atoms, 4×4×4 k-mesh, with a search for the band edges over many further k-points): 18 s on 16 vCPUs (AMD EPYC)."]}}